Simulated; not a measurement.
{"formula": "RbTl4Br2Cl3", "space_group": "Immm", "property": "band gap", "method": {"name": "HSE06, without phonons or spin–orbit coupling, but for the values that name the coupling", "program": "dft", "known_error": "In our tests on ten halides of Tl or Pb, HSE06 without spin–orbit coupling missed the measured gap by 0.3 eV on average, either way."}, "notes": ["HSE06's band edges were sought on its k-mesh, at points where the ground state's bands lie at or near their edges, and where its own levels pointed to a narrower gap. So a place that symmetry doesn't fix is usually taken from those bands, and is only rough.", "The change that spin–orbit coupling makes to the gap is from HSE06 made self-consistent with it.", "In our tests on five halides of Tl or Pb, HSE06's gap with the coupling was 0.4 to 1.0 eV narrower than the measured one.", "Coordinates of k are in the reciprocal axes of the conventional cell."], "structure": {"cell": {"a": 4.583, "b": 6.498, "c": 22.998}, "sites": [["Rb", "2a", 0, 0, 0], ["Tl", "4i", 0, 0, 0.1957], ["Tl", "4i", 0, 0, 0.4029], ["Br", "4j", 0.5, 0, 0.3003], ["Cl", "2d", 0.5, 0, 0.5], ["Cl", "4j", 0.5, 0, 0.0994]], "relaxed_in": "r²SCAN+rVV10", "starting_structure": "a calculated one, made by putting other elements into a structure from the Materials Project or the Crystallography Open Database and relaxing it with the learned potential PET-OMat"}, "values": {"band_gap_eV": 3.31, "gap_type": "direct", "valence_top_at": "near k = (0, 0.5, 0)", "conduction_bottom_at": "near k = (0, 0.5, 0)", "least_direct_gap_eV": 3.31, "band_gap_with_spin_orbit_eV": 3.06, "least_direct_gap_with_spin_orbit_eV": 3.06}, "ground_state": {"method": "r²SCAN+rVV10", "program": "dft", "energy_above_hull_meV_per_atom": 32, "band_gap_eV": 2.84, "band_gap_with_spin_orbit_eV": 2.58, "magnetic_order": "none"}, "run_times": {"this_property": ["HSE06 single point with band energies, 2 runs (10 atoms): 10 s (15 k-points, bands at 1 k-point) and 13 s (25 k-points, bands at 4 k-points) on 16 vCPUs (AMD EPYC).", "HSE06+SOC single point with band energies (10 atoms, 15 k-points, bands at 1 k-point): 26 s on 16 vCPUs (AMD EPYC).", "Together these used 13 vCPU-minutes."]}}